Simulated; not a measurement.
{"material": "amorphous Zr₀.₆Y₀.₄O₁.₈ on GaN", "family": "amorphous insulators on GaN and silicon carbide", "design": {"channel": "GaN", "host": "Zr", "guest": "Y", "share": 0.4, "nitrogen": 0}, "what": "one periodic stack of amorphous Zr₀.₆Y₀.₄O₁.₈ and GaN(0001), with two interfaces", "formula": "Ga120Y14Zr21H18N120O72", "method": "Quenched from the melt with the learned potential PET-MAD, and partly relaxed in r²SCAN with the channel's inner planes held. The barriers use this stack's line-up, HSE06 edges for the channel, and dielectric-dependent PBE0 edges for the vibrating glass. The channel is two mirrored halves, whose backs are capped with hydrogen and face each other across a gap.", "check_against_measurements": {"summary": "Barriers for holes were compared with 18 photoemission values from three groups, mostly of simple oxides on GaN. A change of insulator within one group's values was 0.63 eV off, against 1.03 eV for predicting no change, but among the metal oxides alone it was hardly better than predicting no change. Barriers for electrons failed the same check (1.6 eV off, no better than no change), and oxynitrides, the interface's own dipole and the other properties are unchecked.", "properties": {"barrier for holes": {"bar": "missed, with an error in a change of 0.63 eV, where 0.5 was allowed and predicting no change gives 1.03", "least_change_taken_as_resolved": "0.65 eV"}}, "failed": {"barrier for electrons": "an error in a change of 1.63 eV, against a bar of 0.50 and 1.60 for predicting no change"}}, "caveats": ["The hybrid's gaps of these glasses can miss those of real films by about 2 eV either way. Silica's is 9.9 eV against a measured 8.9 (Afanas'ev and Stesmans, 2000), and MgO's barriers on GaN are 2.3 eV for holes and 0.1 for electrons, against a measured 1.2 and 2.8 (Supardan and colleagues, 2019)."], "caution": "Some of these results are doubtful; see the notes after them.", "against_photoemission": "This very pair wasn't compared. In the check's ZrO₂ on GaN, the insulator's conduction edge over the channel's valence edge is 0.32 eV below one group's measured value, and the barrier for holes is 0.75 eV above one group's measured value. This design may miss by another amount.", "quench_ps": 13.8, "barriers_ev": {"electrons": 1.388, "holes": 1.149}, "r2scan_gap_at_one_k_point_ev": 2.413, "largest_force_left_ev_angstrom": 0.046, "structure_from_learned_potential": {"lattice_angstrom": [[9.567, 5.524, 0.0], [-9.567, 5.524, 0.0], [0.0, 0.0, 45.119]], "sites_fractional": [["Ga", 0.9971, 0.4992, 0.6217], ["Ga", 0.168, 0.8356, 0.6242], ["Ga", 0.0026, 0.0002, 0.6204], ["Ga", 0.1651, 0.3304, 0.6218], ["Ga", 0.3346, 0.6646, 0.6242], ["Ga", 0.3357, 0.1666, 0.6209], ["Ga", 0.497, 0.4969, 0.6216], ["Ga", 0.6681, 0.8321, 0.6221], ["Ga", 0.4984, 0.9938, 0.6213], ["Ga", 0.6658, 0.3428, 0.6194], ["Ga", 0.839, 0.6701, 0.6215], ["Ga", 0.8319, 0.1692, 0.6233], ["N", 0.1687, 0.6676, 0.6097], ["N", 0.3332, 0.9969, 0.6075], ["N", 0.1686, 0.1668, 0.6072], ["N", 0.3306, 0.4988, 0.6083], ["N", 0.4997, 0.8281, 0.6075], ["N", 0.4973, 0.3339, 0.606], ["N", 0.6678, 0.6651, 0.6082], ["N", 0.8337, 0.0029, 0.6086], ["N", 0.6651, 0.1687, 0.6094], ["N", 0.8372, 0.5052, 0.6059], ["N", 0.0041, 0.8352, 0.6074], ["N", 0.9986, 0.3322, 0.608], ["Ga", 0.1675, 0.6674, 0.5655], ["Ga", 0.3327, 0.999, 0.5645], ["Ga", 0.1673, 0.167, 0.5641], ["Ga", 0.333, 0.5003, 0.5647], ["Ga", 0.4995, 0.8318, 0.5645], ["Ga", 0.4993, 0.3335, 0.5635], ["Ga", 0.667, 0.6663, 0.5647], ["Ga", 0.8331, 0.0005, 0.5647], ["Ga", 0.6666, 0.1667, 0.5648], ["Ga", 0.8345, 0.5014, 0.5635], ["Ga", 0.001, 0.8332, 0.5643], ["Ga", 0.9997, 0.3331, 0.5646], ["N", 0.0, 0.5, 0.5501], ["N", 0.1667, 0.8333, 0.5501], ["N", 0.0, 0.0, 0.5501], ["N", 0.1667, 0.3333, 0.5501], ["N", 0.3333, 0.6667, 0.5501], ["N", 0.3333, 0.1667, 0.5501], ["N", 0.5, 0.5, 0.5501], ["N", 0.6667, 0.8333, 0.5501], ["N", 0.5, 0.0, 0.5501], ["N", 0.6667, 0.3333, 0.5501], ["N", 0.8333, 0.6667, 0.5501], ["N", 0.8333, 0.1667, 0.5501], ["Ga", 0.0, 0.5, 0.5067], ["Ga", 0.1667, 0.8333, 0.5067], ["Ga", 0.0, 0.0, 0.5067], ["Ga", 0.1667, 0.3333, 0.5067], ["Ga", 0.3333, 0.6667, 0.5067], ["Ga", 0.3333, 0.1667, 0.5067], ["Ga", 0.5, 0.5, 0.5067], ["Ga", 0.6667, 0.8333, 0.5067], ["Ga", 0.5, 0.0, 0.5067], ["Ga", 0.6667, 0.3333, 0.5067], ["Ga", 0.8333, 0.6667, 0.5067], ["Ga", 0.8333, 0.1667, 0.5067], ["N", 0.1667, 0.6667, 0.4925], ["N", 0.3333, 1.0, 0.4925], ["N", 0.1667, 0.1667, 0.4925], ["N", 0.3333, 0.5, 0.4925], ["N", 0.5, 0.8333, 0.4925], ["N", 0.5, 0.3333, 0.4925], ["N", 0.6667, 0.6667, 0.4925], ["N", 0.8333, 1.0, 0.4925], ["N", 0.6667, 0.1667, 0.4925], ["N", 0.8333, 0.5, 0.4925], ["N", 0.0, 0.8333, 0.4925], ["N", 1.0, 0.3333, 0.4925], ["Ga", 0.1667, 0.6667, 0.4492], ["Ga", 0.3333, 1.0, 0.4492], ["Ga", 0.1667, 0.1667, 0.4492], ["Ga", 0.3333, 0.5, 0.4492], ["Ga", 0.5, 0.8333, 0.4492], ["Ga", 0.5, 0.3333, 0.4492], ["Ga", 0.6667, 0.6667, 0.4492], ["Ga", 0.8333, 1.0, 0.4492], ["Ga", 0.6667, 0.1667, 0.4492], ["Ga", 0.8333, 0.5, 0.4492], ["Ga", 0.0, 0.8333, 0.4492], ["Ga", 1.0, 0.3333, 0.4492], ["N", 0.0, 0.5, 0.435], ["N", 0.1667, 0.8333, 0.435], ["N", 0.0, 0.0, 0.435], ["N", 0.1667, 0.3333, 0.435], ["N", 0.3333, 0.6667, 0.435], ["N", 0.3333, 0.1667, 0.435], ["N", 0.5, 0.5, 0.435], ["N", 0.6667, 0.8333, 0.435], ["N", 0.5, 0.0, 0.435], ["N", 0.6667, 0.3333, 0.435], ["N", 0.8333, 0.6667, 0.435], ["N", 0.8333, 0.1667, 0.435], ["Ga", 0.0, 0.5, 0.3916], ["Ga", 0.1667, 0.8333, 0.3916], ["Ga", 0.0, 0.0, 0.3916], ["Ga", 0.1667, 0.3333, 0.3916], ["Ga", 0.3333, 0.6667, 0.3916], ["Ga", 0.3333, 0.1667, 0.3916], ["Ga", 0.5, 0.5, 0.3916], ["Ga", 0.6667, 0.8333, 0.3916], ["Ga", 0.5, 0.0, 0.3916], ["Ga", 0.6667, 0.3333, 0.3916], ["Ga", 0.8333, 0.6667, 0.3916], ["Ga", 0.8333, 0.1667, 0.3916], ["N", 0.1667, 0.6667, 0.3774], ["N", 0.3333, 1.0, 0.3774], ["N", 0.1667, 0.1667, 0.3774], ["N", 0.3333, 0.5, 0.3774], ["N", 0.5, 0.8333, 0.3774], ["N", 0.5, 0.3333, 0.3774], ["N", 0.6667, 0.6667, 0.3774], ["N", 0.8333, 1.0, 0.3774], ["N", 0.6667, 0.1667, 0.3774], ["N", 0.8333, 0.5, 0.3774], ["N", 0.0, 0.8333, 0.3774], ["N", 1.0, 0.3333, 0.3774], ["H", 0.3333, 1.0, 0.3548], ["H", 0.1667, 0.1667, 0.3548], ["H", 0.3333, 0.5, 0.3548], ["H", 0.5, 0.8333, 0.3548], ["H", 0.6667, 0.6667, 0.3548], ["H", 0.6667, 0.1667, 0.3548], ["H", 0.8333, 0.5, 0.3548], ["H", 0.0, 0.8333, 0.3548], ["H", 1.0, 0.3333, 0.3548], ["Ga", 0.0018, 0.5044, 0.9987], ["Ga", 0.1671, 0.8365, 0.0009], ["Ga", 0.0052, 0.0006, 0.9994], ["Ga", 0.1751, 0.3348, 0.9979], ["Ga", 0.336, 0.668, 0.0008], ["Ga", 0.3384, 0.17, 0.0002], ["Ga", 0.5039, 0.507, 0.0009], ["Ga", 0.6706, 0.8346, 0.9997], ["Ga", 0.4998, 0.9977, 0.0003], ["Ga", 0.6681, 0.3323, 0.0022], ["Ga", 0.8336, 0.6662, 0.001], ["Ga", 0.8369, 0.167, 0.0008], ["N", 0.1684, 0.6687, 0.0137], ["N", 0.336, 0.0025, 0.0144], ["N", 0.17, 0.1674, 0.014], ["N", 0.335, 0.5017, 0.0146], ["N", 0.5037, 0.8339, 0.0144], ["N", 0.5029, 0.3378, 0.0141], ["N", 0.6697, 0.6695, 0.0151], ["N", 0.8379, 0.0009, 0.0136], ["N", 0.6685, 0.165, 0.0148], ["N", 0.8355, 0.4999, 0.0146], ["N", 0.9997, 0.8327, 0.0148], ["N", 0.0052, 0.337, 0.0125], ["Ga", 0.1667, 0.6667, 0.0573], ["Ga", 0.3339, 0.0005, 0.0576], ["Ga", 0.1669, 0.1669, 0.0571], ["Ga", 0.3331, 0.4998, 0.0575], ["Ga", 0.5008, 0.8335, 0.0575], ["Ga", 0.5, 0.3339, 0.0576], ["Ga", 0.667, 0.6671, 0.0579], ["Ga", 0.834, 0.9998, 0.0572], ["Ga", 0.6669, 0.166, 0.0578], ["Ga", 0.8343, 0.5003, 0.0577], ["Ga", 0.9999, 0.8335, 0.0577], ["Ga", 0.0015, 0.3344, 0.0566], ["N", 0.0, 0.5, 0.0717], ["N", 0.1667, 0.8333, 0.0717], ["N", 0.0, 0.0, 0.0717], ["N", 0.1667, 0.3333, 0.0717], ["N", 0.3333, 0.6667, 0.0717], ["N", 0.3333, 0.1667, 0.0717], ["N", 0.5, 0.5, 0.0717], ["N", 0.6667, 0.8333, 0.0717], ["N", 0.5, 0.0, 0.0717], ["N", 0.6667, 0.3333, 0.0717], ["N", 0.8333, 0.6667, 0.0717], ["N", 0.8333, 0.1667, 0.0717], ["Ga", 0.0, 0.5, 0.1151], ["Ga", 0.1667, 0.8333, 0.1151], ["Ga", 0.0, 0.0, 0.1151], ["Ga", 0.1667, 0.3333, 0.1151], ["Ga", 0.3333, 0.6667, 0.1151], ["Ga", 0.3333, 0.1667, 0.1151], ["Ga", 0.5, 0.5, 0.1151], ["Ga", 0.6667, 0.8333, 0.1151], ["Ga", 0.5, 0.0, 0.1151], ["Ga", 0.6667, 0.3333, 0.1151], ["Ga", 0.8333, 0.6667, 0.1151], ["Ga", 0.8333, 0.1667, 0.1151], ["N", 0.1667, 0.6667, 0.1293], ["N", 0.3333, 1.0, 0.1293], ["N", 0.1667, 0.1667, 0.1293], ["N", 0.3333, 0.5, 0.1293], ["N", 0.5, 0.8333, 0.1293], ["N", 0.5, 0.3333, 0.1293], ["N", 0.6667, 0.6667, 0.1293], ["N", 0.8333, 1.0, 0.1293], ["N", 0.6667, 0.1667, 0.1293], ["N", 0.8333, 0.5, 0.1293], ["N", 0.0, 0.8333, 0.1293], ["N", 1.0, 0.3333, 0.1293], ["Ga", 0.1667, 0.6667, 0.1727], ["Ga", 0.3333, 1.0, 0.1727], ["Ga", 0.1667, 0.1667, 0.1727], ["Ga", 0.3333, 0.5, 0.1727], ["Ga", 0.5, 0.8333, 0.1727], ["Ga", 0.5, 0.3333, 0.1727], ["Ga", 0.6667, 0.6667, 0.1727], ["Ga", 0.8333, 1.0, 0.1727], ["Ga", 0.6667, 0.1667, 0.1727], ["Ga", 0.8333, 0.5, 0.1727], ["Ga", 0.0, 0.8333, 0.1727], ["Ga", 1.0, 0.3333, 0.1727], ["N", 0.0, 0.5, 0.1869], ["N", 0.1667, 0.8333, 0.1869], ["N", 0.0, 0.0, 0.1869], ["N", 0.1667, 0.3333, 0.1869], ["N", 0.3333, 0.6667, 0.1869], ["N", 0.3333, 0.1667, 0.1869], ["N", 0.5, 0.5, 0.1869], ["N", 0.6667, 0.8333, 0.1869], ["N", 0.5, 0.0, 0.1869], ["N", 0.6667, 0.3333, 0.1869], ["N", 0.8333, 0.6667, 0.1869], ["N", 0.8333, 0.1667, 0.1869], ["Ga", 0.0, 0.5, 0.2303], ["Ga", 0.1667, 0.8333, 0.2303], ["Ga", 0.0, 0.0, 0.2303], ["Ga", 0.1667, 0.3333, 0.2303], ["Ga", 0.3333, 0.6667, 0.2303], ["Ga", 0.3333, 0.1667, 0.2303], ["Ga", 0.5, 0.5, 0.2303], ["Ga", 0.6667, 0.8333, 0.2303], ["Ga", 0.5, 0.0, 0.2303], ["Ga", 0.6667, 0.3333, 0.2303], ["Ga", 0.8333, 0.6667, 0.2303], ["Ga", 0.8333, 0.1667, 0.2303], ["N", 0.1667, 0.6667, 0.2444], ["N", 0.3333, 1.0, 0.2444], ["N", 0.1667, 0.1667, 0.2444], ["N", 0.3333, 0.5, 0.2444], ["N", 0.5, 0.8333, 0.2444], ["N", 0.5, 0.3333, 0.2444], ["N", 0.6667, 0.6667, 0.2444], ["N", 0.8333, 1.0, 0.2444], ["N", 0.6667, 0.1667, 0.2444], ["N", 0.8333, 0.5, 0.2444], ["N", 0.0, 0.8333, 0.2444], ["N", 1.0, 0.3333, 0.2444], ["H", 0.3333, 1.0, 0.267], ["H", 0.1667, 0.1667, 0.267], ["H", 0.3333, 0.5, 0.267], ["H", 0.5, 0.8333, 0.267], ["H", 0.6667, 0.6667, 0.267], ["H", 0.6667, 0.1667, 0.267], ["H", 0.8333, 0.5, 0.267], ["H", 0.0, 0.8333, 0.267], ["H", 1.0, 0.3333, 0.267], ["Y", 0.8633, 0.5681, 0.745], ["O", 0.8546, 0.7023, 0.6629], ["O", 0.139, 0.521, 0.9031], ["O", 0.0096, 0.0049, 0.6617], ["O", 0.4749, 0.8785, 0.8411], ["Y", 0.1418, 0.6371, 0.6919], ["O", 0.829, 0.9255, 0.7867], ["O", 0.9999, 0.5188, 0.9568], ["O", 0.4045, 0.5137, 0.9073], ["Zr", 0.3901, 0.0413, 0.6873], ["O", 0.618, 0.0805, 0.8955], ["O", 0.4702, 0.6413, 0.8458], ["O", 0.6422, 0.9229, 0.7253], ["O", 0.7698, 0.032, 0.8435], ["Zr", 0.2446, 0.8817, 0.7499], ["O", 0.2215, 0.3527, 0.8587], ["O", 0.5045, 0.6585, 0.7745], ["O", 0.0574, 0.1979, 0.779], ["O", 0.934, 0.4336, 0.7192], ["O", 0.3699, 0.3509, 0.7341], ["O", 0.5417, 0.6431, 0.7107], ["O", 0.8231, 0.7276, 0.7184], ["O", 0.6879, 0.4064, 0.6579], ["Zr", 0.7859, 0.345, 0.686], ["O", 0.6696, 0.7918, 0.9001], ["O", 0.0353, 0.9657, 0.9013], ["O", 0.8206, 0.6504, 0.9603], ["O", 0.8255, 0.3345, 0.9128], ["Zr", 0.0564, 0.3914, 0.7516], ["Y", 0.1705, 0.1384, 0.7458], ["Zr", 0.8421, 0.1113, 0.7979], ["Zr", 0.1937, 0.0179, 0.9335], ["O", 0.1918, 0.3374, 0.9576], ["Y", 0.8508, 0.8247, 0.9297], ["O", 0.0829, 0.0923, 0.8343], ["Zr", 0.108, 0.1456, 0.8778], ["O", 0.3476, 0.6843, 0.9596], ["O", 0.6607, 0.8288, 0.6628], ["Y", 0.9764, 0.885, 0.8122], ["O", 0.968, 0.6835, 0.8278], ["Y", 0.8229, 0.2295, 0.8679], ["O", 0.3622, 0.1594, 0.6604], ["Y", 0.4392, 0.0221, 0.808], ["O", 0.8293, 0.4193, 0.8481], ["O", 0.1526, 0.3076, 0.6629], ["Y", 0.7948, 0.5938, 0.8601], ["O", 0.3321, 0.6489, 0.667], ["Y", 0.6268, 0.0945, 0.7442], ["O", 0.9767, 0.2006, 0.894], ["Zr", 0.4265, 0.3661, 0.9301], ["Zr", 0.0017, 0.5162, 0.8214], ["O", 0.9652, 0.2961, 0.8242], ["O", 0.019, 0.9875, 0.9587], ["O", 0.2071, 0.4707, 0.7881], ["O", 0.4214, 0.0696, 0.7599], ["Y", 0.3168, 0.4505, 0.6966], ["Zr", 0.2931, 0.5526, 0.8746], ["O", 0.6397, 0.0611, 0.7927], ["Zr", 0.5026, 0.6955, 0.9329], ["O", 0.6708, 0.3218, 0.9609], ["O", 0.1641, 0.8396, 0.666], ["Y", 0.0269, 0.3423, 0.9335], ["Zr", 0.9881, 0.1509, 0.6855], ["O", 0.2132, 0.5416, 0.7252], ["O", 0.5971, 0.1712, 0.7015], ["O", 0.0996, 0.2732, 0.7198], ["O", 0.6117, 0.4246, 0.9116], ["O", 0.8336, 0.1687, 0.9591], ["O", 0.1701, 0.8524, 0.9603], ["Zr", 0.6725, 0.579, 0.6858], ["O", 0.3977, 0.7545, 0.9001], ["O", 0.8859, 0.6552, 0.903], ["O", 0.6861, 0.5603, 0.7696], ["O", 0.1924, 0.5951, 0.8404], ["O", 0.9812, 0.5087, 0.7775], ["O", 0.3601, 0.3254, 0.7985], ["Zr", 0.8047, 0.4944, 0.9324], ["O", 0.8389, 0.1868, 0.6665], ["Zr", 0.5163, 0.8117, 0.6903], ["O", 0.3615, 0.8593, 0.7145], ["Zr", 0.6453, 0.8282, 0.8571], ["O", 0.2663, 0.914, 0.9067], ["O", 0.2749, 0.2018, 0.9051], ["Zr", 0.4797, 0.4686, 0.7683], ["O", 0.9747, 0.0046, 0.7173], ["O", 0.7066, 0.4523, 0.7119], ["O", 0.1227, 0.944, 0.774], ["O", 0.5117, 0.0049, 0.9596], ["Y", 0.3684, 0.6836, 0.806], ["Zr", 0.0073, 0.8616, 0.6943], ["O", 0.7803, 0.772, 0.843], ["Zr", 0.4256, 0.9558, 0.8782], ["O", 0.6741, 0.8217, 0.9586], ["Y", 0.2029, 0.7112, 0.9305], ["O", 0.8495, 0.2173, 0.7583], ["O", 0.2201, 0.0097, 0.7144], ["O", 0.2962, 0.8172, 0.7875], ["O", 0.3491, 0.1823, 0.9586], ["O", 0.3922, 0.0694, 0.8509], ["O", 0.4786, 0.9505, 0.6615], ["Y", 0.7052, 0.7893, 0.7486], ["O", 0.975, 0.4877, 0.6622], ["Zr", 0.6684, 0.1566, 0.9387], ["Zr", 0.1804, 0.3059, 0.8139], ["O", 0.0648, 0.7374, 0.7243], ["O", 0.4891, 0.4903, 0.6625], ["O", 0.5015, 0.5281, 0.9599]]}, "structure_after_r2scan": {"lattice_angstrom": [[9.567, 5.524, 0.0], [-9.567, 5.524, 0.0], [0.0, 0.0, 45.119]], "sites_fractional": [["Ga", 0.9953, 0.4974, 0.6218], ["Ga", 0.1661, 0.8342, 0.6242], ["Ga", 0.001, 0.999, 0.6203], ["Ga", 0.1637, 0.3289, 0.6216], ["Ga", 0.3322, 0.6628, 0.6243], ["Ga", 0.3345, 0.1652, 0.6208], ["Ga", 0.4952, 0.4953, 0.6217], ["Ga", 0.6658, 0.8301, 0.6223], ["Ga", 0.4967, 0.9926, 0.6214], ["Ga", 0.6644, 0.3412, 0.6192], ["Ga", 0.8371, 0.6684, 0.6215], ["Ga", 0.83, 0.168, 0.6232], ["N", 0.1669, 0.6663, 0.6097], ["N", 0.3318, 0.9954, 0.6074], ["N", 0.1675, 0.1654, 0.6071], ["N", 0.3292, 0.4977, 0.6083], ["N", 0.4979, 0.8268, 0.6076], ["N", 0.4959, 0.3328, 0.606], ["N", 0.6662, 0.6636, 0.6082], ["N", 0.8317, 0.0013, 0.6087], ["N", 0.6635, 0.1673, 0.6092], ["N", 0.8359, 0.5041, 0.6059], ["N", 0.0023, 0.8339, 0.6074], ["N", 0.9972, 0.3309, 0.6079], ["Ga", 0.1673, 0.6672, 0.5655], ["Ga", 0.3326, 0.9988, 0.5645], ["Ga", 0.1672, 0.1669, 0.5641], ["Ga", 0.3328, 0.5002, 0.5648], ["Ga", 0.4993, 0.8317, 0.5646], ["Ga", 0.4991, 0.3335, 0.5636], ["Ga", 0.6667, 0.6661, 0.5648], ["Ga", 0.8328, 0.0003, 0.5648], ["Ga", 0.6663, 0.1665, 0.5648], ["Ga", 0.8345, 0.5014, 0.5636], ["Ga", 0.0009, 0.8331, 0.5643], ["Ga", 0.9996, 0.3331, 0.5646], ["N", 0.0, 0.5, 0.5501], ["N", 0.1667, 0.8333, 0.5501], ["N", 0.0, 0.0, 0.5501], ["N", 0.1667, 0.3333, 0.5501], ["N", 0.3333, 0.6667, 0.5501], ["N", 0.3333, 0.1667, 0.5501], ["N", 0.5, 0.5, 0.5501], ["N", 0.6667, 0.8333, 0.5501], ["N", 0.5, 0.0, 0.5501], ["N", 0.6667, 0.3333, 0.5501], ["N", 0.8333, 0.6667, 0.5501], ["N", 0.8333, 0.1667, 0.5501], ["Ga", 0.0, 0.5, 0.5067], ["Ga", 0.1667, 0.8333, 0.5067], ["Ga", 0.0, 0.0, 0.5067], ["Ga", 0.1667, 0.3333, 0.5067], ["Ga", 0.3333, 0.6667, 0.5067], ["Ga", 0.3333, 0.1667, 0.5067], ["Ga", 0.5, 0.5, 0.5067], ["Ga", 0.6667, 0.8333, 0.5067], ["Ga", 0.5, 0.0, 0.5067], ["Ga", 0.6667, 0.3333, 0.5067], ["Ga", 0.8333, 0.6667, 0.5067], ["Ga", 0.8333, 0.1667, 0.5067], ["N", 0.1667, 0.6667, 0.4925], ["N", 0.3333, 1.0, 0.4925], ["N", 0.1667, 0.1667, 0.4925], ["N", 0.3333, 0.5, 0.4925], ["N", 0.5, 0.8333, 0.4925], ["N", 0.5, 0.3333, 0.4925], ["N", 0.6667, 0.6667, 0.4925], ["N", 0.8333, 1.0, 0.4925], ["N", 0.6667, 0.1667, 0.4925], ["N", 0.8333, 0.5, 0.4925], ["N", 0.0, 0.8333, 0.4925], ["N", 1.0, 0.3333, 0.4925], ["Ga", 0.1667, 0.6667, 0.4492], ["Ga", 0.3333, 1.0, 0.4492], ["Ga", 0.1667, 0.1667, 0.4492], ["Ga", 0.3333, 0.5, 0.4492], ["Ga", 0.5, 0.8333, 0.4492], ["Ga", 0.5, 0.3333, 0.4492], ["Ga", 0.6667, 0.6667, 0.4492], ["Ga", 0.8333, 1.0, 0.4492], ["Ga", 0.6667, 0.1667, 0.4492], ["Ga", 0.8333, 0.5, 0.4492], ["Ga", 0.0, 0.8333, 0.4492], ["Ga", 1.0, 0.3333, 0.4492], ["N", 0.0, 0.5, 0.435], ["N", 0.1667, 0.8333, 0.435], ["N", 0.0, 0.0, 0.435], ["N", 0.1667, 0.3333, 0.435], ["N", 0.3333, 0.6667, 0.435], ["N", 0.3333, 0.1667, 0.435], ["N", 0.5, 0.5, 0.435], ["N", 0.6667, 0.8333, 0.435], ["N", 0.5, 0.0, 0.435], ["N", 0.6667, 0.3333, 0.435], ["N", 0.8333, 0.6667, 0.435], ["N", 0.8333, 0.1667, 0.435], ["Ga", 0.0, 0.5, 0.3916], ["Ga", 0.1667, 0.8333, 0.3916], ["Ga", 0.0, 0.0, 0.3916], ["Ga", 0.1667, 0.3333, 0.3916], ["Ga", 0.3333, 0.6667, 0.3916], ["Ga", 0.3333, 0.1667, 0.3916], ["Ga", 0.5, 0.5, 0.3916], ["Ga", 0.6667, 0.8333, 0.3916], ["Ga", 0.5, 0.0, 0.3916], ["Ga", 0.6667, 0.3333, 0.3916], ["Ga", 0.8333, 0.6667, 0.3916], ["Ga", 0.8333, 0.1667, 0.3916], ["N", 0.1667, 0.6667, 0.3774], ["N", 0.3333, 1.0, 0.3774], ["N", 0.1667, 0.1667, 0.3774], ["N", 0.3333, 0.5, 0.3774], ["N", 0.5, 0.8333, 0.3774], ["N", 0.5, 0.3333, 0.3774], ["N", 0.6667, 0.6667, 0.3774], ["N", 0.8333, 1.0, 0.3774], ["N", 0.6667, 0.1667, 0.3774], ["N", 0.8333, 0.5, 0.3774], ["N", 0.0, 0.8333, 0.3774], ["N", 1.0, 0.3333, 0.3774], ["H", 0.3333, 1.0, 0.3548], ["H", 0.1667, 0.1667, 0.3548], ["H", 0.3333, 0.5, 0.3548], ["H", 0.5, 0.8333, 0.3548], ["H", 0.6667, 0.6667, 0.3548], ["H", 0.6667, 0.1667, 0.3548], ["H", 0.8333, 0.5, 0.3548], ["H", 0.0, 0.8333, 0.3548], ["H", 1.0, 0.3333, 0.3548], ["Ga", 0.0003, 0.5042, 0.9987], ["Ga", 0.1658, 0.8367, 0.0008], ["Ga", 0.0036, 0.0003, 0.9993], ["Ga", 0.1734, 0.3347, 0.998], ["Ga", 0.3347, 0.6681, 0.0007], ["Ga", 0.3369, 0.1699, 1.0], ["Ga", 0.5024, 0.5066, 0.0006], ["Ga", 0.6689, 0.8342, 0.9995], ["Ga", 0.4984, 0.9979, 0.0002], ["Ga", 0.6666, 0.3324, 0.0019], ["Ga", 0.8323, 0.6662, 0.0009], ["Ga", 0.8352, 0.1668, 0.0007], ["N", 0.1673, 0.6689, 0.0137], ["N", 0.3349, 0.0027, 0.0144], ["N", 0.1689, 0.1671, 0.0139], ["N", 0.3342, 0.5019, 0.0145], ["N", 0.5025, 0.834, 0.0143], ["N", 0.5015, 0.3377, 0.014], ["N", 0.6683, 0.6693, 0.0149], ["N", 0.8364, 0.0006, 0.0135], ["N", 0.6673, 0.1654, 0.0147], ["N", 0.8341, 0.4998, 0.0145], ["N", 0.9985, 0.8326, 0.0148], ["N", 0.0037, 0.3369, 0.0126], ["Ga", 0.1666, 0.6668, 0.0572], ["Ga", 0.3337, 0.0006, 0.0575], ["Ga", 0.1668, 0.1669, 0.0571], ["Ga", 0.333, 0.4998, 0.0574], ["Ga", 0.5007, 0.8335, 0.0574], ["Ga", 0.4998, 0.334, 0.0575], ["Ga", 0.6669, 0.6671, 0.0577], ["Ga", 0.8338, 0.9997, 0.0571], ["Ga", 0.6667, 0.1661, 0.0577], ["Ga", 0.834, 0.5003, 0.0576], ["Ga", 0.9997, 0.8335, 0.0576], ["Ga", 0.0012, 0.3344, 0.0566], ["N", 0.0, 0.5, 0.0717], ["N", 0.1667, 0.8333, 0.0717], ["N", 0.0, 0.0, 0.0717], ["N", 0.1667, 0.3333, 0.0717], ["N", 0.3333, 0.6667, 0.0717], ["N", 0.3333, 0.1667, 0.0717], ["N", 0.5, 0.5, 0.0717], ["N", 0.6667, 0.8333, 0.0717], ["N", 0.5, 0.0, 0.0717], ["N", 0.6667, 0.3333, 0.0717], ["N", 0.8333, 0.6667, 0.0717], ["N", 0.8333, 0.1667, 0.0717], ["Ga", 0.0, 0.5, 0.1151], ["Ga", 0.1667, 0.8333, 0.1151], ["Ga", 0.0, 0.0, 0.1151], ["Ga", 0.1667, 0.3333, 0.1151], ["Ga", 0.3333, 0.6667, 0.1151], ["Ga", 0.3333, 0.1667, 0.1151], ["Ga", 0.5, 0.5, 0.1151], ["Ga", 0.6667, 0.8333, 0.1151], ["Ga", 0.5, 0.0, 0.1151], ["Ga", 0.6667, 0.3333, 0.1151], ["Ga", 0.8333, 0.6667, 0.1151], ["Ga", 0.8333, 0.1667, 0.1151], ["N", 0.1667, 0.6667, 0.1293], ["N", 0.3333, 1.0, 0.1293], ["N", 0.1667, 0.1667, 0.1293], ["N", 0.3333, 0.5, 0.1293], ["N", 0.5, 0.8333, 0.1293], ["N", 0.5, 0.3333, 0.1293], ["N", 0.6667, 0.6667, 0.1293], ["N", 0.8333, 1.0, 0.1293], ["N", 0.6667, 0.1667, 0.1293], ["N", 0.8333, 0.5, 0.1293], ["N", 0.0, 0.8333, 0.1293], ["N", 1.0, 0.3333, 0.1293], ["Ga", 0.1667, 0.6667, 0.1727], ["Ga", 0.3333, 1.0, 0.1727], ["Ga", 0.1667, 0.1667, 0.1727], ["Ga", 0.3333, 0.5, 0.1727], ["Ga", 0.5, 0.8333, 0.1727], ["Ga", 0.5, 0.3333, 0.1727], ["Ga", 0.6667, 0.6667, 0.1727], ["Ga", 0.8333, 1.0, 0.1727], ["Ga", 0.6667, 0.1667, 0.1727], ["Ga", 0.8333, 0.5, 0.1727], ["Ga", 0.0, 0.8333, 0.1727], ["Ga", 1.0, 0.3333, 0.1727], ["N", 0.0, 0.5, 0.1869], ["N", 0.1667, 0.8333, 0.1869], ["N", 0.0, 0.0, 0.1869], ["N", 0.1667, 0.3333, 0.1869], ["N", 0.3333, 0.6667, 0.1869], ["N", 0.3333, 0.1667, 0.1869], ["N", 0.5, 0.5, 0.1869], ["N", 0.6667, 0.8333, 0.1869], ["N", 0.5, 0.0, 0.1869], ["N", 0.6667, 0.3333, 0.1869], ["N", 0.8333, 0.6667, 0.1869], ["N", 0.8333, 0.1667, 0.1869], ["Ga", 0.0, 0.5, 0.2303], ["Ga", 0.1667, 0.8333, 0.2303], ["Ga", 0.0, 0.0, 0.2303], ["Ga", 0.1667, 0.3333, 0.2303], ["Ga", 0.3333, 0.6667, 0.2303], ["Ga", 0.3333, 0.1667, 0.2303], ["Ga", 0.5, 0.5, 0.2303], ["Ga", 0.6667, 0.8333, 0.2303], ["Ga", 0.5, 0.0, 0.2303], ["Ga", 0.6667, 0.3333, 0.2303], ["Ga", 0.8333, 0.6667, 0.2303], ["Ga", 0.8333, 0.1667, 0.2303], ["N", 0.1667, 0.6667, 0.2444], ["N", 0.3333, 1.0, 0.2444], ["N", 0.1667, 0.1667, 0.2444], ["N", 0.3333, 0.5, 0.2444], ["N", 0.5, 0.8333, 0.2444], ["N", 0.5, 0.3333, 0.2444], ["N", 0.6667, 0.6667, 0.2444], ["N", 0.8333, 1.0, 0.2444], ["N", 0.6667, 0.1667, 0.2444], ["N", 0.8333, 0.5, 0.2444], ["N", 0.0, 0.8333, 0.2444], ["N", 1.0, 0.3333, 0.2444], ["H", 0.3333, 1.0, 0.267], ["H", 0.1667, 0.1667, 0.267], ["H", 0.3333, 0.5, 0.267], ["H", 0.5, 0.8333, 0.267], ["H", 0.6667, 0.6667, 0.267], ["H", 0.6667, 0.1667, 0.267], ["H", 0.8333, 0.5, 0.267], ["H", 0.0, 0.8333, 0.267], ["H", 1.0, 0.3333, 0.267], ["Y", 0.8564, 0.5688, 0.745], ["O", 0.8501, 0.7007, 0.6627], ["O", 0.1327, 0.5183, 0.9033], ["O", 0.0049, 0.0033, 0.6614], ["O", 0.4652, 0.8755, 0.8411], ["Y", 0.1361, 0.6357, 0.6923], ["O", 0.8221, 0.9225, 0.7866], ["O", 0.996, 0.5169, 0.9569], ["O", 0.3984, 0.5102, 0.9074], ["Zr", 0.3857, 0.0396, 0.6877], ["O", 0.6125, 0.0776, 0.8956], ["O", 0.4613, 0.639, 0.8458], ["O", 0.6355, 0.9196, 0.7249], ["O", 0.7616, 0.0267, 0.8434], ["Zr", 0.2365, 0.8809, 0.7501], ["O", 0.213, 0.3499, 0.8588], ["O", 0.4938, 0.6589, 0.7743], ["O", 0.0497, 0.1974, 0.7789], ["O", 0.928, 0.4342, 0.7193], ["O", 0.358, 0.3468, 0.7344], ["O", 0.5329, 0.6386, 0.7112], ["O", 0.8168, 0.729, 0.718], ["O", 0.6831, 0.4022, 0.6576], ["Zr", 0.78, 0.3438, 0.6861], ["O", 0.6635, 0.7856, 0.9], ["O", 0.0309, 0.9636, 0.9012], ["O", 0.8179, 0.6496, 0.9603], ["O", 0.8205, 0.3323, 0.9128], ["Zr", 0.0465, 0.3895, 0.7515], ["Y", 0.1599, 0.1356, 0.7459], ["Zr", 0.8341, 0.1068, 0.7981], ["Zr", 0.1888, 0.0163, 0.9335], ["O", 0.1863, 0.3367, 0.9578], ["Y", 0.8464, 0.8223, 0.9295], ["O", 0.074, 0.09, 0.8341], ["Zr", 0.1024, 0.1436, 0.8778], ["O", 0.3426, 0.6821, 0.9595], ["O", 0.6517, 0.8187, 0.6629], ["Y", 0.9673, 0.8801, 0.8127], ["O", 0.959, 0.6784, 0.8278], ["Y", 0.8157, 0.2253, 0.8681], ["O", 0.359, 0.1561, 0.6602], ["Y", 0.4324, 0.0198, 0.8084], ["O", 0.8208, 0.4147, 0.8481], ["O", 0.1485, 0.305, 0.6625], ["Y", 0.7861, 0.5872, 0.8607], ["O", 0.3254, 0.6464, 0.667], ["Y", 0.619, 0.0895, 0.7445], ["O", 0.9697, 0.1964, 0.8942], ["Zr", 0.4248, 0.3638, 0.9295], ["Zr", 0.9928, 0.5118, 0.8213], ["O", 0.9557, 0.2917, 0.8243], ["O", 0.0144, 0.9857, 0.9586], ["O", 0.1925, 0.4702, 0.7886], ["O", 0.4143, 0.067, 0.7602], ["Y", 0.3098, 0.448, 0.6968], ["Zr", 0.2864, 0.5501, 0.8749], ["O", 0.6313, 0.0549, 0.7927], ["Zr", 0.4972, 0.6922, 0.9331], ["O", 0.6662, 0.3216, 0.9607], ["O", 0.1599, 0.8379, 0.6659], ["Y", 0.0219, 0.3395, 0.9335], ["Zr", 0.9833, 0.1499, 0.6851], ["O", 0.2063, 0.5391, 0.7252], ["O", 0.5927, 0.1694, 0.7018], ["O", 0.0902, 0.2717, 0.7196], ["O", 0.6105, 0.4249, 0.9108], ["O", 0.8297, 0.1684, 0.9592], ["O", 0.167, 0.8515, 0.9603], ["Zr", 0.667, 0.5816, 0.6858], ["O", 0.3917, 0.7517, 0.9002], ["O", 0.8832, 0.6536, 0.9032], ["O", 0.6767, 0.5617, 0.7685], ["O", 0.183, 0.5902, 0.8409], ["O", 0.9666, 0.5031, 0.7775], ["O", 0.3528, 0.3318, 0.7989], ["Zr", 0.803, 0.4937, 0.9326], ["O", 0.8334, 0.1841, 0.6661], ["Zr", 0.509, 0.8088, 0.6904], ["O", 0.354, 0.8564, 0.7144], ["Zr", 0.6377, 0.823, 0.8572], ["O", 0.2604, 0.912, 0.9066], ["O", 0.2702, 0.2003, 0.9051], ["Zr", 0.4699, 0.4698, 0.7678], ["O", 0.9702, 0.004, 0.7167], ["O", 0.7021, 0.454, 0.7113], ["O", 0.1113, 0.9395, 0.7737], ["O", 0.5084, 0.0051, 0.9597], ["Y", 0.3587, 0.682, 0.8064], ["Zr", 0.0024, 0.8606, 0.6941], ["O", 0.7696, 0.7639, 0.8428], ["Zr", 0.4201, 0.9538, 0.8784], ["O", 0.6695, 0.8195, 0.9584], ["Y", 0.1975, 0.7093, 0.9304], ["O", 0.8402, 0.2133, 0.7583], ["O", 0.2148, 0.0089, 0.7145], ["O", 0.2872, 0.8152, 0.7875], ["O", 0.3458, 0.1814, 0.9584], ["O", 0.392, 0.0723, 0.8514], ["O", 0.4758, 0.9498, 0.6616], ["Y", 0.6964, 0.7861, 0.7489], ["O", 0.971, 0.4856, 0.6621], ["Zr", 0.6644, 0.1557, 0.9386], ["Zr", 0.1704, 0.3054, 0.8141], ["O", 0.0581, 0.7361, 0.7242], ["O", 0.484, 0.4891, 0.6625], ["O", 0.4988, 0.5254, 0.9596]]}, "definitions": "The barrier for holes is the channel's valence edge less the insulator's, and that for electrons is the insulator's conduction edge less the channel's. By our own rule, the glass's valence edge passes over one filled level for every 20 anions, which in oxides usually puts it 0.2 to 0.7 eV under the highest, and with nitrogen can put it further. Its conduction edge passes over up to as many empty levels that are spread over fewer than ten atoms.", "notes_on_the_results": {"known_limit": "Against 12 measured cases on GaN and SiC, ten of this method's conduction edges were within about 0.8 eV, as often high as low. MgO's was about 3 eV too low, and that of an oxide of Al and Ti 1.5 eV too high. So a change in the barrier for electrons between insulators was no better than predicting none. "}, "run_times": ["r²SCAN and HSE06 on the channel's crystal (4 atoms): 11 s on 16 vCPUs (Intel Xeon).", "melt, quench and vibrations of the glass with PET-MAD, 6 runs (98 atoms): 1,517 to 1,562 s each on 4 vCPUs (AMD EPYC).", "r²SCAN relaxation of the glass in the DFT code, 6 runs (98 atoms): 111 to 409 s each on 16 vCPUs (AMD EPYC).", "levels of the glass in the DFT code, once with HSE06 and twice with dielectric-dependent PBE0, 6 runs (98 atoms): 197 to 481 s each on 16 vCPUs (AMD EPYC, Intel Xeon).", "melt and quench of the insulator on the channel with PET-MAD, 10 runs (275 atoms): 709 to 1,829 s each on 16 vCPUs (AMD EPYC, Intel Xeon).", "r²SCAN relaxation of the stack in the DFT code, 10 runs (365 atoms): 313 to 678 s each on 16 vCPUs (AMD EPYC, Intel Xeon)."]}